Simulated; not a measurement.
{"formula": "LaRhSbO6", "space_group": "P312", "property": "electric field gradients and quadrupole couplings", "method": {"name": "r²SCAN", "program": "dft", "known_error": "In our tests on 74 crystals, none a known magnet or with a U, 83 quadrupole couplings lay typically 10% from the measured ones, but small ones can be far off, and in four salts with nearly degenerate d orbitals Fe's Mössbauer splittings were mostly 1.6 to 3 times too large."}, "notes": ["The gradients are for atoms at rest. Vzz is the tensor's principal value of largest size. A coupling is the size of eQVzz/h, for the isotope's tabulated quadrupole moment Q (Stone, IAEA, INDC(NDS)-0833, 2021).", "Spin–orbit coupling is left out, which can move the gradients at and beside Sb. In our tests it moved some heavy elements' by next to nothing, and Bi's in Bi₂Se₃ by over half.", "The remaining notes are on the crystal's structure and ground state.", "The magnetic orders were compared without spin–orbit coupling, which is strong on Rh, and can change which is lowest.", "r²SCAN can choose the wrong magnetic order, or give one to a crystal that really has none."], "caution": "The crystal's structure or ground state is in some doubt; see the notes after the results.", "structure": {"cell": {"a": 5.247, "c": 5.215}, "sites": [["La", "1a", 0, 0, 0], ["Rh", "1d", "1/3", "2/3", 0.5], ["Sb", "1f", "2/3", "1/3", 0.5], ["O", "6l", -0.0002, 0.3676, 0.2896]], "relaxed_in": "r²SCAN", "starting_structure": "a calculated one, made by putting other elements into a structure from the Materials Project or the Crystallography Open Database and relaxing it with the learned potential PET-OMat"}, "values": {"sites": {"La": {"Vzz_1e21_V_per_m2": -10.9, "asymmetry": 0.2, "isotope": "139La", "quadrupole_coupling_size_MHz": 54.3, "highest_NQR_line_MHz": 11.6}, "Rh": {"Vzz_1e21_V_per_m2": -18.6, "asymmetry": 0.02}, "Sb": {"Vzz_1e21_V_per_m2": 7.32, "asymmetry": 0.16, "Vzz_axis": "at 73° to its shortest bond (to O)", "isotope": "121Sb", "quadrupole_coupling_size_MHz": 96.0, "highest_NQR_line_MHz": 28.7}, "O": {"Vzz_1e21_V_per_m2": -9.69, "asymmetry": 0.57, "isotope": "17O", "quadrupole_coupling_size_MHz": 6.0, "highest_NQR_line_MHz": 1.7}}}, "ground_state": {"method": "r²SCAN", "program": "dft", "energy_above_hull_meV_per_atom": 41, "magnetic_order": "ferromagnetic", "kind_of_order_is_decided_in_this_method": false}, "notes_on_the_results": {"notes": ["By Löwdin's projections, Sb's p orbital along the axis of Vzz holds 0.58 electrons, and the two across it 0.59 each on average. These counts move charge from anions to cations, so they compare only between sites with like neighbours, and to about 0.03 electron. In our tests an imbalance of under 0.2 electron followed the gradient poorly.", "The gradients are those of the magnetic state, whose order, uneven filling of the orbitals or slight distortion can give a site a gradient or an asymmetry that the structure's symmetry forbids. Where it makes a site's atoms differ, the largest is given. Vzz runs from −9.69 to +6.21 at O. An NQR line leaves out the hyperfine field of that order, which would split it.", "The remaining notes are on the crystal's structure and ground state.", "The magnetic order is undecided, since the lowest states are too close to rank with confidence.", "A distortion to a lower symmetry strains the crystal by up to 1.2% and shifts atoms by up to 0.05 Å, which is averaged out in the structure that is given.", "Without a U, the gap in r²SCAN of a compound with moments on an open d shell can be several times too narrow."]}, "run_times": {"this_property": ["r²SCAN single point with electric field gradients (9 atoms, 300 k-points, spin-polarised): 24 s on 16 vCPUs (AMD EPYC).", "r²SCAN single point (9 atoms, 300 k-points, spin-polarised): 35 s on 16 vCPUs (AMD EPYC).", "Together these used 16 vCPU-minutes."]}}